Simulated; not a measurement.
{"formula": "Ni2FeSnO6", "space_group": "R3", "property": "relaxed structure and formation energy", "method": {"name": "r²SCAN+U (U = 2.4 eV on Ni and 2.5 eV on Fe)", "program": "dft", "known_error": "On oxides and halides with a U in our tests, it missed measured formation enthalpies by 0.03 eV per atom and volumes by 1% on average. Its competing phases and elements may have used any of our builds. Put on one zero, their energies agreed within 0.13 meV per atom in nine of ten, but about one magnetic run in fifty ended in another state."}, "notes": ["A learned potential took the relaxation's first steps, and DFT finished it. No distortion of lower symmetry was looked for, except any that an order of spins or orbitals brings, so the crystal may be unstable against one.", "The values with spin–orbit coupling rest on a further run, with no atom moved and the spins started along c. All the others leave it out.", "The hull is built from a list of measured and predicted phases of these elements, in the same method. Most of those were relaxed by a learned potential and then loosely by DFT, which in a few left the potential's cell as it was.", "The energies of the metals with a U, and of O₂, F₂ and Cl₂, each have a shift that is fitted to measured formation enthalpies.", "The states at the Fermi level are averaged over about 0.1 eV.", "A label such as Ni1 counts that element's sites, in the structure's order.", "The formation energy is relative to Ni's fitted energy, Fe's fitted energy, grey Sn and O₂'s fitted energy.", "Our list of phases has no other structure of this formula, so none was compared.", "r²SCAN+U can choose the wrong magnetic order, or give one to a crystal that really has none."], "caution": "Some of these results are doubtful; see the notes after them.", "structure": {"cell": {"a": 5.102, "c": 13.771}, "sites": [["Ni", "3a", 0, 0, 0], ["Ni", "3a", 0, 0, 0.4993], ["Fe", "3a", 0, 0, 0.2044], ["Sn", "3a", 0, 0, 0.7025], ["O", "9b", 0.0062, 0.6979, 0.5968], ["O", "9b", 0.0112, 0.3042, 0.0975]], "relaxed_in": "r²SCAN+U (U = 2.4 eV on Ni and 2.5 eV on Fe)", "before_relaxation": {"source": "a calculated one from the Alexandria database", "space_group": "R3", "cell": {"a": 5.166, "c": 13.944}, "sites": [["Ni", "3a", 0, 0, 0], ["Ni", "3a", 0, 0, 0.4997], ["Fe", "3a", 0, 0, 0.2033], ["Sn", "3a", 0, 0, 0.7033], ["O", "9b", 0.0016, 0.6956, 0.598], ["O", "9b", 0.0092, 0.3025, 0.0994]]}}, "values": {"formation_energy_eV_per_atom": -1.455, "energy_above_hull_meV_per_atom": 70, "band_gap_eV": 0.0, "states_at_fermi_level_per_eV_per_atom": 0.19, "unenhanced_sommerfeld_coefficient_mJ_per_K2_per_mol_of_atoms": 0.44, "density_g_per_cm3": 6.23, "volume_Å3_per_atom": 10.35, "magnetic_order": "ferrimagnetic", "kind_of_order_is_decided_in_this_method": true, "net_moment_μB_per_formula_unit": 2.0, "formation_energy_with_spin_orbit_eV_per_atom": -1.452, "band_gap_with_spin_orbit_eV": 0.0, "states_at_fermi_level_with_spin_orbit_per_eV_per_atom": 0.19, "dimensions_of_bonding": 3, "is_polar": true, "nearest_neighbours_Å": {"Fe–O": 1.97, "Ni–O": 1.99, "Sn–O": 2.02}, "neighbours": {"Ni1": "6 O (3 at 2.00 and 3 at 2.03 Å) [NiO₆ octahedron, angles 81 to 99°]", "Ni2": "6 O (3 at 1.99 and 3 at 2.06 Å) [NiO₆ octahedron, angles 82 to 99°]", "Fe": "6 O (3 at 1.97 and 3 at 2.12 Å) [FeO₆ octahedron, angles 77 to 104°]", "Sn": "6 O (3 at 2.02 and 3 at 2.13 Å) [SnO₆ octahedron, angles 79 to 104°]", "O1": "1 Fe at 1.97 Å, 2 Ni at 2.00 and 2.06 Å and 1 Sn at 2.13 Å", "O2": "2 Ni at 1.99 and 2.03 Å, 1 Sn at 2.02 Å and 1 Fe at 2.12 Å"}, "shortest_distances_of_other_pairs_Å": {"Ni–Sn": 2.8, "Ni–Fe": 2.81, "Fe–Sn": 3.72, "Ni–Ni": 3.73}, "lowest_mixture_of_other_formulas": [{"formula": "NiFe2O4", "space_group": "Imma", "share_of_atoms": 0.35, "formation_energy_eV_per_atom": -1.598, "structure_is_from": "the Materials Project"}, {"formula": "Ni7O8", "space_group": "Fm-3m", "share_of_atoms": 0.321, "formation_energy_eV_per_atom": -1.166, "structure_is_from": "our own calculations"}, {"formula": "SnO2", "space_group": "P4_2/mnm", "share_of_atoms": 0.3, "formation_energy_eV_per_atom": -1.968, "structure_is_from": "the Materials Project"}, {"formula": "O2", "share_of_atoms": 0.029}], "energy_above_that_mixture_meV_per_atom": 70}, "notes_on_the_results": {"notes": ["Through its 6 O, Ni1 shares a face with 1 Fe, edges with 3 Sn, and corners with 6 Ni (Ni–O–Ni 134 to 136°) and 3 Fe. Through its 6 O, Ni2 shares a face with 1 Sn, edges with 3 Fe, and corners with 6 Ni (Ni–O–Ni 134 to 136°) and 3 Sn. Through its 6 O, Fe shares a face with 1 Ni, edges with 3 Ni, and corners with 3 Ni and 6 Sn. Through its 6 O, Sn shares a face with 1 Ni, edges with 3 Ni, and corners with 3 Ni and 6 Fe.", "Occupations of the d shells' natural orbitals, out of 1 for each spin, with U = 2.5 eV on Fe and 2.4 eV on Ni: Ni1, majority 1.00 × 2, 0.99, 0.92 × 2 and minority 1.00 × 3, 0.20 × 2; Ni2, majority 1.00 × 2, 0.99, 0.93 × 2 and minority 1.00 × 3, 0.19 × 2; Fe, majority 1.00 × 3, 0.99 × 2 and minority 0.25 × 2, 0.09 × 3.", "The electrons with a U may settle in several states, and this is the lowest that a search found in this cell.", "Its electrons could fill whole bands, but these overlap the next by at least 0.85 eV.", "The crystal comes out as a metal with its U, which suits insulators: a U favours moments, and an order of charges or orbitals that would open a gap can be missed."]}, "run_times": {"relaxation_and_ground_state": ["The learned potential PET-OMat, first guess at the structure, which DFT may not use (10 atoms): 9 s on 4 vCPUs (AMD EPYC).", "r²SCAN+U single point, 12 runs (10 atoms): from 9 s (4×4×4 k-mesh, spin-polarised, light settings) to 31 s (392 k-points, spin-polarised, light settings) on 4 vCPUs (AMD EPYC), summing to 3.8 min.", "r²SCAN+U single point, 14 runs (spin-polarised): from 10 s (20 atoms, 196 k-points, light settings) to 41 s (20 atoms, 200 k-points, light settings) on 16 vCPUs (AMD EPYC), summing to 5.8 min.", "r²SCAN+U search for the lowest filling of the orbitals, 2 runs (10 atoms, 3×3×3 k-mesh, spin-polarised, light settings): 10 to 24 s each on 4 vCPUs (AMD EPYC).", "r²SCAN+U relaxation, 3 runs (10 atoms, 432 k-points, spin-polarised): from 20 s (4 steps) to 29 s (7 steps) on 16 vCPUs (AMD EPYC), summing to 70 s.", "r²SCAN+U single point with band energies, 2 runs (10 atoms, 10×10×10 k-mesh, spin-polarised): 19 s (bands at 24 k-points) and 38 s (bands at 391 k-points) on 16 vCPUs (AMD EPYC).", "r²SCAN+U single point with density of states (10 atoms, 6×6×6 k-mesh, 12×12×12 k-mesh for the density of states, spin-polarised): 18 s on 16 vCPUs (AMD EPYC).", "r²SCAN+U+SOC single point with density of states (10 atoms, 6×6×6 k-mesh, 12×12×12 k-mesh for the density of states): 66 s on 16 vCPUs (AMD EPYC).", "Together these used 2.8 vCPU-hours."]}}